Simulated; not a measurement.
{"formula": "Zr3RhPdAuZn3", "space_group": "P-6", "property": "electric field gradients and quadrupole couplings", "method": {"name": "r²SCAN", "program": "our DFT code", "known_error": "These runs use's own PAW data, which differ from the ground state's."}, "notes": ["The gradients are for atoms at rest. Vzz is the tensor's principal value of largest size. A coupling is the size of eQVzz/h, for the isotope's tabulated quadrupole moment Q (Stone, IAEA, INDC(NDS)-0833, 2021).", "Spin–orbit coupling is left out, which can move the gradients at and beside Au. In our tests it moved some heavy elements' by next to nothing, and Bi's in Bi₂Se₃ by over half."], "caution": "Some of these results are doubtful; see the notes after them.", "structure": {"cell": {"a": 7.277, "c": 3.411}, "sites": [["Zr", "3j", 0.063, 0.3218, 0], ["Rh", "1b", 0, 0, 0.5], ["Pd", "1d", "1/3", "2/3", 0.5], ["Au", "1e", "2/3", "1/3", 0], ["Zn", "3k", 0.3932, 0.3363, 0.5]], "relaxed_in": "r²SCAN", "starting_structure": "a calculated one from the Open Quantum Materials Database"}, "values": {"sites": {"Zr": {"Vzz_1e21_V_per_m2": 2.94, "asymmetry": 0.6, "isotope": "91Zr", "quadrupole_coupling_size_MHz": 12.5, "highest_NQR_line_MHz": 3.53}, "Rh": {"Vzz_1e21_V_per_m2": 15.4, "asymmetry": 0.0}, "Pd": {"Vzz_1e21_V_per_m2": 13.1, "asymmetry": 0.0, "isotope": "105Pd", "quadrupole_coupling_size_MHz": 210, "highest_NQR_line_MHz": 62.9}, "Au": {"Vzz_1e21_V_per_m2": 18.7, "asymmetry": 0.0, "Vzz_axis": "along c", "isotope": "197Au", "quadrupole_coupling_size_MHz": 247, "highest_NQR_line_MHz": 123}, "Zn": {"Vzz_1e21_V_per_m2": 2.56, "asymmetry": 0.99, "isotope": "67Zn", "quadrupole_coupling_size_MHz": 7.54, "highest_NQR_line_MHz": 2.0}}}, "ground_state": {"method": "r²SCAN", "program": "our DFT code", "energy_above_hull_meV_per_atom": 8, "magnetic_order": "none"}, "notes_on_the_results": {"notes": ["By Löwdin's projections in our DFT code, Au's d orbitals hold 9.65 electrons, and dxy + dx²−y² − (dxz + dyz)/2 − dz² is −0.06, with z along the axis of Vzz. These counts move charge from anions to cations, so they compare only between sites with like neighbours, and to about 0.03 electron. A positive imbalance makes Vzz more positive, but uneven p orbitals, which aren't counted, often outweigh it.", "The gradient at Pd is what is left of large parts that cancel. In our repeats of gradients over 0.3 × 10²¹ V/m² that passed our other checks, our DFT code's and VASP's sizes differed by over a quarter at 3 of 36 sites of Pd.", "The gradient at Au is less sure than the known error says. Those of linear gold(I) were 11 to 38% too small, and those of square-planar gold(III) up to 1.9 mm/s off, most of all where the measured one is near zero.", "At Zr, Rh, Pd and Zn, a coarser mesh of k-points may change the gradient by up to a quarter, or by 0.04 × 10²¹ V/m² where it is small.", "Where the asymmetry is near 1, Vzz's sign and axis say little."]}, "run_times": {"this_property": ["Our DFT code, r²SCAN single point with electric field gradients (9 atoms, 2,904 k-points): 2.7 min on 4 vCPUs (Intel Xeon).", "Our DFT code, r²SCAN single point with electric field gradients on a coarser k-mesh as a check (9 atoms, 1,425 k-points): 44 s on 4 vCPUs (Intel Xeon).", "Our DFT code, r²SCAN single point (9 atoms, 686 k-points): 51 s on 4 vCPUs (AMD EPYC).", "Together these used 17 vCPU-minutes."]}}